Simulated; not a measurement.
{"formula": "Co2Te5", "space_group": "C2/c", "property": "magnetic ordering temperature, exchange couplings and magnons", "method": {"name": "r²SCAN linear response, with a classical Monte Carlo", "program": "The DFT code and UppASD 6.0.2"}, "notes": ["The spins are turned slightly, with all the electrons free to relax, and the energy is mapped on E = −Σ J e·e over pairs of unit vectors, so a positive J favours parallel spins.", "The Curie–Weiss temperature is much rougher than an ordering temperature, and can have the wrong sign where couplings compete.", "A coupling's neighbours are the number of such pairs that an atom of its first site has, on average.", "An element's sites are numbered as they come in the structure.", "The values leave out spin–orbit coupling.", "The remaining notes are on the crystal's structure and ground state.", "r²SCAN can give a metal moments that are too large, or that the real one lacks, and can choose the wrong order."], "caution": "Some of these results are doubtful; see the notes after them.", "values": {"curie_temperature_K": 237, "mean_field_temperature_K": 265, "curie_weiss_temperature_K": 265, "model_keeps_the_order": true, "magnon_bandwidth_meV": 372, "mean_spins_with_what_they_induce_μB": {"Co": 0.49}, "chief_couplings": [{"pair": "Co–Co", "distance_Å": 3.87, "neighbours": 1, "J_meV": 6.42}, {"pair": "Co–Co", "distance_Å": 4.51, "neighbours": 2, "J_meV": 2.87}, {"pair": "Co–Co", "distance_Å": 4.53, "neighbours": 2, "J_meV": 3.56}, {"pair": "Co–Co", "distance_Å": 4.56, "neighbours": 2, "J_meV": 3.97}, {"pair": "Co–Co", "distance_Å": 4.86, "neighbours": 1, "J_meV": 4.42}, {"pair": "Co–Co", "distance_Å": 8.67, "neighbours": 2, "J_meV": 4.02}, {"pair": "Co–Co", "distance_Å": 8.67, "neighbours": 2, "J_meV": 0.23}]}, "structure": {"cell": {"a": 16.125, "b": 6.357, "c": 6.425, "beta": 97.85}, "sites": [["Co", "8f", 0.152, 0.2512, 0.2898], ["Te", "4e", 0, 0.421, 0.25], ["Te", "8f", 0.1052, 0.1033, 0.9194], ["Te", "8f", 0.1956, 0.3807, 0.6659]], "relaxed_in": "r²SCAN", "starting_structure": "a calculated one from the Alexandria database"}, "ground_state": {"method": "r²SCAN", "program": "dft", "energy_above_hull_meV_per_atom": 53, "magnetic_order": "ferromagnetic"}, "notes_on_the_results": {"notes": ["In this calculation it is a metal. The moment on Te1 (0.11 μB) counts as induced, and not as a spin. Induced moments are by Hirshfeld's partitioning.", "All of one atom's couplings add up to: Co +68.6 meV. The model fades them out between 12 and 24 Å, and each sum is of the faded ones, though the chief couplings are given whole. Couplings that aren't listed change these sums markedly.", "In the model this order is stable against every small turn, so no spiral, canting or other order lies lower.", "Moments this small change their size as they turn, which the model leaves out, so the temperatures may be wrong by a factor of two or more.", "The magnons are from linear spin-wave theory without anisotropy, and the stiffness D of ħω = Dq² is 2380 meV Å², the geometric mean of three principal values that run from 1800 to 3400. That is an exchange stiffness A of 5.7 pJ/m. But the long waves depend too much on distant couplings for that to be given as a value. The higher magnons would be broadened by the electrons' spin flips. The model holds these small moments at a fixed size, so its magnons may be far off.", "The response is on a k-mesh of 324 points, with a smearing of 0.1 eV.", "A metal's distant couplings converge slowly. In our test on 142 metals of up to 16 atoms, by the force theorem, a k-mesh 1.5 times as fine, with the couplings faded out by 36 Å, changed the mean-field temperature by a median 1%. It changed those stiffnesses and magnon speeds that we would give as values by a median 3%, and one in ten by over 14%, and it reversed the order's stability against small turns in 9 of the metals."]}, "run_times": {"this_property": ["r²SCAN single point (14 atoms, 50 k-points, spin-polarised, light settings): 18 s on 4 vCPUs (AMD EPYC).", "r²SCAN single point with exchange couplings (14 atoms, 324 k-points, spin-polarised): 12 min on 16 vCPUs (Intel Xeon).", "UppASD, classical Heisenberg Monte Carlo temperature scan with the model's ground state and spin waves (4 spins and 1,432 couplings per cell, supercells of some thousands of spins): 4.7 min on 2 vCPUs (AMD EPYC).", "Together these used 3.5 vCPU-hours."]}}